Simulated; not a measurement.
{"formula": "Pd12Pt5Au", "space_group": "C2/m", "property": "Bader charges", "method": {"name": "r²SCAN, with Bader's analysis of the density", "program": "our DFT code", "known_error": "In our tests on over 100 crystals, our DFT code's and VASP's mean charges of an element differed by 0.01 e in the median, and by about 0.3 e at most, in perchlorates, where our DFT code's match a calculation with all the electrons."}, "notes": ["A Bader charge is not an oxidation state: in a salt it's usually smaller, and in an alloy it also counts how the atoms share the space.", "Our own script averages the atoms' charges, and gives any maximum of the density on a bond between two like atoms of a non-metal or metalloid to those atoms.", "Electrons between the atoms, as in an electride, count as an atom's unless the density has a maximum there.", "The values leave out spin–orbit coupling.", "The remaining notes are on the crystal's structure and ground state.", "The magnetic orders were compared without spin–orbit coupling, which is strong on Pt, and can change which is lowest."], "caution": "The crystal's structure or ground state is in some doubt; see the notes after the results.", "structure": {"cell": {"a": 14.413, "b": 8.322, "c": 4.821, "beta": 109.16}, "sites": [["Pd", "4g", 0, 0.3322, 0], ["Pd", "4h", 0, 0.1642, 0.5], ["Pd", "8j", 0.1663, 0.1665, 0.3338], ["Pd", "8j", 0.1676, 0.3333, 0.8325], ["Pt", "2a", 0, 0, 0], ["Pt", "4i", 0.1658, 0, 0.8351], ["Pt", "4i", 0.3313, 0, 0.6713], ["Au", "2d", 0, 0.5, 0.5]], "relaxed_in": "r²SCAN", "starting_structure": "a calculated one from the Alexandria database"}, "values": {"mean_charges_e": {"Pd": 0.08, "Pt": -0.17, "Au": -0.12}, "mean_basin_volumes_Å3": {"Pd": 14.4, "Pt": 16.7, "Au": 16.6}}, "ground_state": {"method": "r²SCAN", "program": "our DFT code", "energy_above_hull_meV_per_atom": 16, "magnetic_order": "ferromagnetic"}, "notes_on_the_results": {"notes": ["The remaining notes are on the crystal's structure and ground state.", "DFT often gives a metal weak moments that the real one lacks, so this one's may not be real.", "Spin–orbit coupling takes the ground state's density of states at the Fermi level from 1.32 to 1.63 per eV per atom. So large a change may come from a sharp peak, and is then unreliable.", "Spin–orbit coupling takes the ground state's largest spin moment from 0.46 to 0.13 μB."]}, "run_times": {"this_property": ["Our DFT code, r²SCAN single point with Bader charges (18 atoms, 768 k-points, spin-polarised): 7.4 min on 16 vCPUs (Intel Xeon)."]}}